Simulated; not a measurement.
{"formula": "CaGa2Al2", "space_group": "I4/mmm", "property": "orbital make-up of the electronic states", "method": {"name": "r²SCAN, with Löwdin's projections of the states", "program": "our DFT code", "known_error": "In our tests on 61 crystals, our DFT code and VASP agreed within 0.05 eV on a centre and 1 point on a share nine times in ten, but another choice of orbitals often changes a share by 10 to 60% of itself, and typically moves a centre by 0.1 eV, or by 0.3 for an early metal's d and 0.7 for a metal's p."}, "notes": ["Our DFT code projects the states on free atoms' orbitals, made orthogonal by Löwdin's method, and our own script averages over energy, so counts and shares are approximate.", "A shell's centre is the mean energy of the middle 80% of its filled states, over all its element's atoms, and its marks are the means around their 10% and 90% points. Its count includes its share of the bonds, so a formally empty shell has one too.", "Energies are from the Fermi level, and states are counted down to −17 eV. A shell may have gaps between its marks, so its centre is a mean and needn't be a level. Weight in a distant band can pull a mark far out, and the centre too.", "Densities of states are of both spins, and are converged to about 5%, except beside narrow peaks and in dips. Those at the Fermi level are averaged over about 0.1 eV, so beside a steep edge they take in its tail.", "The rest of the states lies in shells that aren't named, such as most elements' outer s, or in no orbital, as between the atoms. Most metals' empty p shells aren't projected on, so their neighbours' counts and shares take in part of that weight.", "The empty d shell of Ca is projected on for the shares, and not for the counts.", "The d shell of Ca is wide enough to take in part of the neighbours' states, so its weight at the Fermi level can be too high."], "structure": {"cell": {"a": 4.234, "c": 10.99}, "sites": [["Ca", "2a", 0, 0, 0], ["Ga", "4e", 0, 0, 0.3876], ["Al", "4d", 0, 0.5, 0.25]], "relaxed_in": "r²SCAN", "starting_structure": "a measured one from the Crystallography Open Database"}, "values": {"filled_shells": {"Ga 4s": {"electrons_per_atom": 1.1, "centre_eV": -7.32, "lower_mark_eV": -10.0, "upper_mark_eV": -2.8}, "Ga 4p": {"electrons_per_atom": 2.7, "centre_eV": -3.39, "lower_mark_eV": -7.2, "upper_mark_eV": -1.0}, "Al 3p": {"electrons_per_atom": 2.1, "centre_eV": -4.2, "lower_mark_eV": -8.9, "upper_mark_eV": -1.2}}, "states_at_the_fermi_level_per_eV_per_atom": 0.31, "mean_states_per_eV_per_atom_in_ranges_from_the_fermi_level": {"−1.5 to 0 eV": 0.25, "−0.3 to 0 eV": 0.28, "0 to 0.3 eV": 0.28, "0 to 1.5 eV": 0.36}, "shares_at_the_fermi_level_percent": {"Ga 4p": 29, "Al 3p": 22, "Ca 3d": 17, "Ga 4s": 15, "the rest": 18}, "states_at_the_fermi_level_per_eV_per_atom_of_its_element": {"Ca 3d": 0.26, "Ga 4s": 0.11, "Ga 4p": 0.22, "Al 3p": 0.17}}, "ground_state": {"method": "r²SCAN", "program": "our DFT code", "energy_above_hull_meV_per_atom": 0, "magnetic_order": "none"}, "notes_on_the_results": {"notes": ["Within 1.5 eV of the Fermi level the density of states, per eV and atom and averaged over about 0.1 eV, is highest (0.55) at the upper end of that range. Within 1.5 eV of the Fermi level it is lowest (0.19) at −0.40 eV."]}, "run_times": {"this_property": ["Our DFT code, r²SCAN single point with density of states, 2 runs (5 atoms, 9×9×9 k-mesh, 17×17×17 k-mesh for the density of states): 29 to 30 s each on 4 vCPUs (Intel Xeon).", "Of these, the runs added for the analysis of the shells used 1.9 vCPU-minutes.", "Of these, the runs added for the analysis of the Fermi level used 2.0 vCPU-minutes."]}}